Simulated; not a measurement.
{"formula": "KLiGeO3", "space_group": "Cmcm", "property": "refractive index and optical absorption", "method": {"name": "r²SCAN by independent particles, moved to HSE06's gap, without excitons, local fields, phonons or spin–orbit coupling", "program": "dft", "known_error": "In our tests on 54 crystals with direct gaps over 1.2 eV, it missed the refractive index measured below the gap by 3% on average, while Abbe numbers were about a quarter too high, and absorption near the edge was often only half the measured."}, "notes": ["The remaining notes are on the crystal's structure and ground state.", "The gap in r²SCAN is typically 20 to 30% too narrow, by our tests."], "structure": {"cell": {"a": 5.444, "b": 10.071, "c": 5.258}, "sites": [["K", "4c", 0, 0.2298, 0.25], ["Li", "4c", 0, 0.9199, 0.25], ["Ge", "4c", 0, 0.557, 0.25], ["O", "4c", 0, 0.7288, 0.25], ["O", "8e", 0.2742, 0, 0]], "relaxed_in": "r²SCAN", "starting_structure": "a calculated one from the Alexandria database"}, "values": {"refractive_index_at_long_wavelengths": 1.71, "electronic_permittivity": 2.92, "refractive_index_at_589_nm": 1.73, "refractive_index_at_589_nm_by_polarisation": {"along a": 1.71, "along b": 1.71, "along c": 1.76}, "birefringence_at_long_wavelengths": 0.046, "birefringence_at_589_nm": 0.05, "abbe_number": 55, "onset_of_direct_absorption_at_1_per_μm_eV": 5.6, "onset_above_band_gap_eV": 0.23, "onset_of_direct_absorption_at_10_per_μm_eV": 6.58, "direct_absorption_at_589_nm_per_μm": 0, "efficiency_of_an_ideal_solar_cell_0.5_μm_thick_by_direct_absorption_percent": 0.0}, "ground_state": {"method": "r²SCAN", "program": "dft", "energy_above_hull_meV_per_atom": 38, "magnetic_order": "none"}, "notes_on_the_results": {"notes": ["Every transition is moved up by 1.12 eV, which makes the least direct gap 5.42 eV, as in HSE06. The band gap in HSE06 is 5.37 eV, and without phonons nothing is absorbed between the two.", "The transition across r²SCAN's least direct gap, at Γ, is forbidden or nearly so: its Kane energy 2|p|²/m is under 0.01 eV. The first transition at that point whose mean Kane energy is 1 eV or more lies 0.26 eV higher.", "Some polarisation reaches 1 per μm at 5.51 eV, and at 6.37 eV all of them do, a spread of 0.86 eV. By axis, it is first reached at 5.68 eV along a, 6.37 eV along b and 5.51 eV along c.", "Up to 12 eV, the mean ε₂, smoothed by 0.1 eV, has peaks of 2.0 at 7.5 eV and 3.0 at 9.9 eV.", "The onsets share the error of HSE06's gap. In our tests on crystals other than halides to which it gave 4 to 6 eV, HSE06 missed 14 measured band gaps by 0.4 eV on average, nearly always too narrow, and 28 edges of absorption by as much, either way."]}, "run_times": {"this_property": ["HSE06 single point with band energies (12 atoms, 36 k-points, bands at 5 k-points): 14 s on 16 vCPUs (Intel Xeon).", "r²SCAN single point with independent-particle optics (12 atoms, 120 k-points, 60-point k-mesh for the optics, 78 bands, k·p interpolation between the k-points): 44 s on 4 vCPUs (Intel Xeon).", "r²SCAN single point with independent-particle optics (12 atoms, 120 k-points, 1 k-point for the optics, 21 empty bands): 16 s on 4 vCPUs (Intel Xeon).", "Together these used 7.7 vCPU-minutes."]}}